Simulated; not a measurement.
{"formula": "C18H24CuN2O16S2", "space_group": "P-1", "property": "magnetic ground state among collinear orders", "method": {"name": "r²SCAN+rVV10", "program": "dft", "known_error": "On insulators without a U in our tests, it told rightly whether a magnet has a net moment or is an antiferromagnet in 124 of 135, missed measured ordered moments by 0.4 μB on average, and gave an order to 9 of 22 that really have none. Its competing phases and elements may have used any of our builds. Put on one zero, their energies agreed within 0.13 meV per atom in nine of ten, but about one magnetic run in fifty ended in another state."}, "notes": ["The moments are spins alone, and a site's is that within a sphere whose radius is about 0.4 of its atom's shortest bond.", "A label such as O2 counts that element's sites, in the structure's order.", "r²SCAN binds monovalent Cu in oxides too weakly against divalent Cu and the metal, by about 0.1 eV for each Cu atom in our test against measurement. So it makes Cu₂O unstable against CuO and Cu, though the real one is stable.", "Without a U, the gap in r²SCAN+rVV10 of a compound with moments on an open d shell can be several times too narrow."], "caution": "Some of these results are doubtful; see the notes after them.", "values": {"magnetic_order": "ferromagnetic", "kind_of_order_is_decided_in_this_method": false, "net_moment_μB_per_formula_unit": 1.0, "magnetisation_T": 0.02, "site_moments_μB": {"Cu": 0.72, "O2": 0.05, "O4": 0.03}, "list_of_orders": [{"order": "spins opposed in all of the Cu–Cu pairs at 5.10 Å, none at 5.44 Å and none at 20.94 Å", "energy_meV_per_magnetic_atom": -0.5}, {"order": "spins opposed in all of the Cu–Cu pairs at 5.10 Å, none at 5.44 Å and all at 20.94 Å", "energy_meV_per_magnetic_atom": -0.5}, {"order": "spins opposed in none of the Cu–Cu pairs at 5.10 Å, all at 5.44 Å and all at 20.94 Å", "energy_meV_per_magnetic_atom": -0.4}, {"order": "spins opposed in none of the Cu–Cu pairs at 5.10 Å, all at 5.44 Å and none at 20.94 Å", "energy_meV_per_magnetic_atom": -0.4}, {"order": "parallel spins", "energy_meV_per_magnetic_atom": 0}]}, "structure": {"cell": {"a": 5.095, "b": 5.437, "c": 20.938, "alpha": 84.3, "beta": 88.91, "gamma": 84.54}, "sites": [["N", "2i", 0.1334, 0.5624, 0.1903], ["H", "2i", 0.0183, 0.5306, 0.3597], ["H", "2i", 0.0638, 0.4258, 0.7996], ["H", "2i", 0.0836, 0.1652, 0.441], ["H", "2i", 0.2752, 0.18, 0.1952], ["H", "2i", 0.2508, 0.6393, 0.9711], ["H", "2i", 0.2087, 0.0859, 0.6575], ["H", "2i", 0.2736, 0.2917, 0.9035], ["H", "2i", 0.2745, 0.7297, 0.7386], ["H", "2i", 0.3201, 0.5103, 0.5322], ["H", "2i", 0.4044, 0.7335, 0.0293], ["H", "2i", 0.4367, 0.3803, 0.1392], ["H", "2i", 0.4693, 0.047, 0.9109], ["Cu", "1a", 0, 0, 0], ["C", "2i", 0.0678, 0.2803, 0.109], ["C", "2i", 0.1862, 0.3947, 0.3562], ["C", "2i", 0.223, 0.1917, 0.4017], ["C", "2i", 0.2456, 0.3447, 0.1604], ["C", "2i", 0.3677, 0.4214, 0.3059], ["C", "2i", 0.3775, 0.9521, 0.6533], ["C", "2i", 0.4402, 1.0172, 0.3966], ["C", "2i", 0.4139, 0.7501, 0.6992], ["C", "2i", 0.4686, 0.7953, 0.4437], ["O", "2i", 0.1406, 0.8642, 0.2695], ["O", "2i", 0.1721, 0.1201, 0.0737], ["O", "2i", 0.1639, 0.6214, 0.8947], ["O", "2i", 0.2314, 0.6889, 0.0153], ["O", "2i", 0.3031, 0.7577, 0.4865], ["O", "2i", 0.3478, 0.1565, 0.9339], ["O", "2i", 0.3205, 0.3573, 0.5643], ["O", "2i", 0.4424, 0.2852, 0.7848], ["S", "2i", 0.306, 0.6667, 0.2443]], "relaxed_in": "r²SCAN+rVV10", "starting_structure": "a measured one from the Crystallography Open Database"}, "ground_state": {"method": "r²SCAN+rVV10", "program": "dft", "energy_above_hull_meV_per_atom": 182}, "notes_on_the_results": {"notes": ["By their coarse meshes of k-points, the list's energies can be several meV off.", "The lowest orders that were compared lie within 1 meV per magnetic atom of each other, so in this method the crystal would order only below about 10 K, if at all, unless other pairs of spins couple more strongly.", "Its volume ends 7% smaller than in the measured structure from which it began. The calculation leaves out thermal and zero-point expansion.", "The magnetic order is undecided, since the lowest states are too close to rank with confidence. One of them has opposed spins and no net moment, and the values are for another.", "No state is clearly lower than this one, of those found from nine collinear starts. The list's distances and energies, per Cu, are from rougher runs with fewer k-points, on the structure relaxed from parallel spins. With the full k-points, and relaxed only where that promised a gain, the best other state lies 0.5 meV per Cu lower. That is so slight that parallel spins are shown by convention. The gap depends on the order: in r²SCAN+rVV10 and on the same k-points, another state, with opposed spins and no net moment, has a gap that is 0.10 eV wider. The list leaves out further states, from 0.0 up."]}}